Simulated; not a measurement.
{"formula": "Co24Ni5", "space_group": "I-43m", "property": "magnetic moments under pressure", "method": {"name": "r²SCAN, from cells of slightly less and more volume with the shape and atoms relaxed, at 0 K", "program": "dft", "known_error": "In our tests of r²SCAN on three strongly magnetic metals, the net moment's fall with pressure was within 12% of the measured one in two of them, but three times too small in YFe₂, and in 29 crystals whose d ln m/d ln V was 1 or more, another meta-GGA found no magnetic order in half, and typically differed by a factor of two in the rest."}, "notes": ["The remaining notes are on the crystal's structure and ground state.", "r²SCAN puts the magnetic metals Cr, Fe and Co too low in energy beside many of their compounds, so one that has been made can seem unstable, most of all where that element is among its competing phases.", "r²SCAN can give a metal moments that are too large, or that the real one lacks, and can choose the wrong order."], "structure": {"cell": {"a": 8.572}, "sites": [["Co", "24g", 0.0911, 0.0911, 0.2817], ["Co", "24g", 0.142, 0.142, 0.5377], ["Ni", "2a", 0, 0, 0], ["Ni", "8c", 0.3211, 0.3211, 0.3211]], "relaxed_in": "r²SCAN", "starting_structure": "a calculated one from the Open Quantum Materials Database"}, "values": {"log_moment_slope_with_log_volume": 0.63, "hydrostatic_bulk_modulus_GPa": 208}, "ground_state": {"method": "r²SCAN", "program": "dft", "energy_above_hull_meV_per_atom": 74, "magnetic_order": "ferromagnetic"}, "notes_on_the_results": {"notes": ["With 2% less and more volume (steps of 0.02 in ln V), and the shape and atoms relaxed, in the same magnetic order, the pressure changes by +4.33 and −3.97 GPa, which is a bulk modulus of 208 GPa.", "The integral of the spin density's size, which is 1.88 μB per atom, changes by −1.31% when squeezed and by +1.20% when stretched, so d ln m/d ln V is 0.63. The net moment changes by −0.575 and +0.504 μB per formula unit."]}, "run_times": {"this_property": ["r²SCAN relaxation in a fixed cell, 3 runs (29 atoms, 7×7×7 k-mesh, spin-polarised): from 2.1 min (3 steps) to 3.1 min (4 steps) on 16 vCPUs (Intel Xeon), summing to 7.6 min."]}}